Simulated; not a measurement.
{"formula": "Ca2MgRhO6", "space_group": "C2/m", "property": "lattice thermal conductivity", "of": {"temperature_K": 300}, "method": {"name": "harmonic phonons by finite displacements in r²SCAN", "program": "Our DFT code for the forces and phonopy 4.13 for the interpolation, with our own scripts for the force constants and sums", "known_error": "In our tests of r²SCAN, 11 of 136 crystals with a measured structure had an imaginary mode, and in 7 crystals whose lowest mode was at 20i to 73i cm⁻¹, VASP's lay within 9 cm⁻¹ of it."}, "notes": ["Its magnetic state has less symmetry than its space group, as has any distortion that comes with it, which can split modes, and where it makes two kinds of one named point, the softer is listed.", "Wavevectors q are in the reciprocal axes of the conventional cell.", "The remaining notes are on the crystal's structure and ground state.", "r²SCAN can choose the wrong magnetic order, or give one to a crystal that really has none."], "caution": "Some of these results are doubtful; see the notes after them.", "structure": {"cell": {"a": 9.363, "b": 5.431, "c": 5.482, "beta": 125.06}, "sites": [["Ca", "4i", 0.2491, 0, 0.7335], ["Mg", "2a", 0, 0, 0], ["Rh", "2d", 0, 0.5, 0.5], ["O", "4i", 0.2602, 0, 0.1663], ["O", "8j", 0.0521, 0.2543, 0.3112]], "relaxed_in": "r²SCAN", "starting_structure": "a calculated one from the Alexandria database"}, "values": {"conductivity_W_per_m_K": null}, "ground_state": {"method": "r²SCAN", "program": "our DFT code", "energy_above_hull_meV_per_atom": 44, "magnetic_order": "antiferromagnetic"}, "notes_on_the_results": {"notes": ["No conductivity was calculated, since the Boltzmann equation needs every phonon to be real.", "There are imaginary modes at 2 of the 8 wavevectors that were calculated. The lowest calculated mode is 119i cm⁻¹ at the zone-boundary point q = (1, 0, 0). It has 59% of its kinetic energy on O and 41% on Ca. O moves furthest. So the crystal would distort at 0 K, unless zero-point motion prevents it. Heat can make such a structure stable, which harmonic phonons can't show.", "The remaining notes are on the crystal's structure and ground state.", "In its magnetic order, a distortion shifts atoms by up to 0.02 Å, which is averaged out in the structure that is given.", "Without a U, the gap in r²SCAN of a compound with moments on an open d shell can be several times too narrow.", "The ground state leaves out spin–orbit coupling, which is strong on Rh, and can change or remove the moments, and with them the order and any gap."]}, "run_times": {"this_property": ["Our DFT code, r²SCAN single point, 151 runs (spin-polarised): from 24 s (20 atoms, 256 k-points) to 2.9 min (40 atoms, 128 k-points) on 16 vCPUs, summing to 3.4 h.", "Our DFT code, PBEsol+U single point, 12 runs (20 atoms, spin-polarised): from 10 s (24 k-points, light settings) to 22 s (36 k-points) on 4 vCPUs (Intel Xeon), summing to 3.2 min.", "Our DFT code, PBEsol+U single point (20 atoms, 392 k-points, spin-polarised): 47 s on 16 vCPUs (Intel Xeon).", "Our DFT code, PBEsol+U search for the lowest filling of the orbitals, 2 runs (20 atoms, 12 k-points, spin-polarised, light settings): 8 to 9 s each on 4 vCPUs (Intel Xeon).", "Our DFT code, PBEsol+U relaxation, 2 runs (20 atoms, spin-polarised): 28 s (192 k-points, 2 steps) and 47 s (90 k-points, 5 steps) on 16 vCPUs (Intel Xeon).", "Our DFT code, PBEsol+U single point with band energies, 2 runs (20 atoms, 392 k-points, spin-polarised): 38 s (bands at 14 k-points) and 92 s (bands at 437 k-points) on 16 vCPUs (Intel Xeon).", "phonopy, phonon spectrum and thermal properties from given force constants (10 atoms): 4 s on 4 vCPUs (AMD EPYC).", "phonopy, phonon density of states from given force constants (10 atoms): 3 s on 4 vCPUs (AMD EPYC).", "Together these used 56 vCPU-hours."]}}